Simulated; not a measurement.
{"series": "Loss of NMe3 from MCp(CO)(NMe3) as a neutral molecule, in the gas", "what_changes": "the central atom, M", "about": "These values are gathered from the members' own records, and the series may have further members that aren't given here. A pair of members is compared in the methods that have both. The methods disagree on it if two put it in opposite orders, each by more than any stated margin, and it's otherwise too close to tell if one is within that margin. Signs are counted likewise. A percentage is null where the mean size is within the margin. Agreement between methods doesn't show that they're right.", "quantities": [{"quantity": "the reaction's enthalpy at 298 K, in kJ/mol", "methods_and_checks": ["Single points, in Gaussian bases, on PBE0-D3(BJ) structures, with shared vibrational and spin–orbit terms. CCSD(T) is in a triple-zeta basis, with MP2's correction to quadruple zeta. A member may never have been made. The check that follows covers only the members that are marked as within it. On 25 measured binding enthalpies of neutral ligands (mostly CO on transition metals, and amines and ethers on group 13), ωB97M-V is off by a mean of 13 kJ/mol (12%), and misses the marks that were set beforehand."], "members": [{"member": "CoCp(CO)(NMe3)", "note": "It's within the check. The methods disagree on the spin of CoCp(CO)(NMe3): the singlet is lower in r²SCAN-D4 and ωB97M(2). Every value is for the triplet. CCSD(T) is unsure for CoCp(CO), whose T1 diagnostic is 0.040.", "ωB97M-V": 62.4, "PBE0-D3(BJ)": 56.1, "r²SCAN-D4": 59.4, "ωB97M(2)": 63.8, "CCSD(T)": 71.2}, {"member": "RhCp(CO)(NMe3)", "note": "The DFT code warned of RhCp(CO) in r²SCAN-D4 (changed spin), so that method's value is less sure. In ωB97M-V the triplet of RhCp(CO) is only 9 kJ/mol higher, which is too little to be sure of its spin.", "ωB97M-V": 140.3, "PBE0-D3(BJ)": 136.5, "r²SCAN-D4": 142.9, "ωB97M(2)": 159.2, "CCSD(T)": 157.7}, {"member": "IrCp(CO)(NMe3)", "note": "In ωB97M-V the broken-symmetry singlet (a mixture of spins, with ⟨S²⟩ = 0.63 in ωB97M-V) of IrCp(CO) is only 8 kJ/mol higher, which is too little to be sure of its spin.", "ωB97M-V": 163.2, "PBE0-D3(BJ)": 154.8, "r²SCAN-D4": 148.8, "ωB97M(2)": 188.6, "CCSD(T)": 180.9}], "agreement": {"margin": 4.0, "all methods": {"on_each_member's_sign": {"agree": 3, "disagree": 0}, "on_each_pair's_order": {"agree": 3, "disagree": 0}}, "PBE0-D3(BJ) against ωB97M-V": {"on_each_member's_sign": {"agree": 3, "disagree": 0}, "on_each_pair's_order": {"agree": 3, "disagree": 0}, "mean_difference": -6.17, "mean_absolute_difference_as_percent_of_the_mean_size": 5.1, "mean_absolute_difference_in_changes_between_members_as_percent_of_their_mean_size": 4.6}, "r²SCAN-D4 against ωB97M-V": {"on_each_member's_sign": {"agree": 3, "disagree": 0}, "on_each_pair's_order": {"agree": 3, "disagree": 0}, "mean_difference": -4.93, "mean_absolute_difference_as_percent_of_the_mean_size": 5.5, "mean_absolute_difference_in_changes_between_members_as_percent_of_their_mean_size": 16.9}, "ωB97M(2) against ωB97M-V": {"on_each_member's_sign": {"agree": 3, "disagree": 0}, "on_each_pair's_order": {"agree": 3, "disagree": 0}, "mean_difference": 15.2, "mean_absolute_difference_as_percent_of_the_mean_size": 12.5, "mean_absolute_difference_in_changes_between_members_as_percent_of_their_mean_size": 23.8}, "CCSD(T) against ωB97M-V": {"on_each_member's_sign": {"agree": 3, "disagree": 0}, "on_each_pair's_order": {"agree": 3, "disagree": 0}, "mean_difference": 14.6, "mean_absolute_difference_as_percent_of_the_mean_size": 12.0, "mean_absolute_difference_in_changes_between_members_as_percent_of_their_mean_size": 8.8}}}, {"quantity": "the length of the bond that breaks, in Å", "methods_and_checks": ["Relaxed in PBE0-D3(BJ), in the DFT code. On 33 measured gas-phase bond lengths, PBE0-D3(BJ) is off by a mean of 0.009 Å (0.5%), and passes the marks that were set beforehand."], "members": [{"member": "CoCp(CO)(NMe3)", "PBE0-D3(BJ)": 2.252}, {"member": "RhCp(CO)(NMe3)", "PBE0-D3(BJ)": 2.171}, {"member": "IrCp(CO)(NMe3)", "PBE0-D3(BJ)": 2.157}]}]}